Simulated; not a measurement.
{"formula": "CaAu2(SO4)4", "space_group": "C2/m", "property": "relaxed structure and formation energy", "method": {"name": "r²SCAN", "program": "dft", "known_error": "On oxides and halides in our tests, it missed measured formation enthalpies by 0.07 eV per atom and volumes by 1% on average. Its competing phases and elements may have used any of our builds. Put on one zero, their energies agreed within 0.13 meV per atom in nine of ten, but about one magnetic run in fifty ended in another state."}, "notes": ["A learned potential took the relaxation's first steps, and DFT finished it. No distortion of lower symmetry was looked for, except any that an order of spins or orbitals brings, so the crystal may be unstable against one.", "The values with spin–orbit coupling rest on a further run, with no atom moved. All the others leave it out.", "The hull is built from a list of measured and predicted phases of these elements, in the same method. Most of those were relaxed by a learned potential and then loosely by DFT, which in a few left the potential's cell as it was.", "In our tests the cohesive energies of 22 transition metals missed by 0.4 eV per atom on average, and a compound carries its elements' errors in proportion.", "A label such as Au1 counts that element's sites, in the structure's order.", "The formation energy is relative to fcc Ca, fcc Au, orthorhombic S₈ and O₂ molecules.", "Our list of phases has no other structure of this formula, so none was compared.", "In our tests on compounds of Rh, Ir, Pd, Pt or Au with oxygen or a halogen, the gap in r²SCAN was typically 30 to 50% narrower than HSE06's, which may itself be too wide."], "values": {"formation_energy_eV_per_atom": -1.349, "energy_above_hull_meV_per_atom": 0, "cohesive_energy_eV_per_atom": 4.23, "band_gap_eV": 2.32, "gap_is_direct": false, "least_direct_gap_eV": 2.35, "density_g_per_cm3": 4.12, "volume_Å3_per_atom": 14.34, "magnetic_order": "none", "formation_energy_with_spin_orbit_eV_per_atom": -1.356, "band_gap_with_spin_orbit_eV": 2.37, "least_direct_gap_with_spin_orbit_eV": 2.4, "dimensions_of_bonding": 3, "is_polar": false, "nearest_neighbours_Å": {"S–O": 1.44, "Au–O": 2.0, "Ca–O": 2.44}, "neighbours": {"Ca": "8 O (4 at 2.44 and 4 at 2.50 Å) [CaO₈ cube]", "Au1 and Au2": "4 O at 2.00 Å [AuO₄ square, angles 86 to 94°]", "S": "4 O (2 at 1.44, 1 at 1.53 and 1 at 1.54 Å)", "O1 and O3": "1 S at 1.53 to 1.54 Å and 1 Au at 2.00 Å (S–O–Au 119 to 120°)", "O2 and O4": "1 S at 1.44 Å and 1 Ca at 2.44 to 2.50 Å"}, "lowest_mixture_of_other_formulas": [{"formula": "AuSO4", "space_group": "Pbca", "share_of_atoms": 0.522, "formation_energy_eV_per_atom": -0.924, "structure_is_from": "the Materials Project"}, {"formula": "CaS2O7", "space_group": "P-1", "share_of_atoms": 0.435, "formation_energy_eV_per_atom": -1.92, "structure_is_by_analogy": true}, {"formula": "O2", "space_group": "C2/m", "share_of_atoms": 0.043, "formation_energy_eV_per_atom": -0.028, "structure_is_from": "the Materials Project"}], "energy_above_that_mixture_meV_per_atom": -31}, "structure": {"cell": {"a": 9.098, "b": 8.933, "c": 8.687, "beta": 110.86}, "sites": [["Ca", "2a", 0, 0, 0], ["Au", "2c", 0, 0, 0.5], ["Au", "2d", 0, 0.5, 0.5], ["S", "8j", 0.1634, 0.2493, 0.7411], ["O", "8j", 0.0168, 0.3479, 0.674], ["O", "8j", 0.1378, 0.1576, 0.8654], ["O", "8j", 0.1691, 0.1527, 0.5972], ["O", "8j", 0.1956, 0.1615, 0.2105]], "relaxed_in": "r²SCAN", "before_relaxation": {"source": "a guess, made by putting other elements into another crystal's structure, and relaxing or resizing it with learned potentials", "space_group": "C2/m", "cell": {"a": 9.205, "b": 8.981, "c": 8.843, "beta": 112.13}, "sites": [["Ca", "2a", 0, 0, 0], ["Au", "2c", 0, 0, 0.5], ["Au", "2d", 0, 0.5, 0.5], ["S", "8j", 0.1585, 0.2495, 0.7428], ["O", "8j", 0.0127, 0.348, 0.6703], ["O", "8j", 0.13, 0.1587, 0.863], ["O", "8j", 0.1672, 0.1529, 0.6032], ["O", "8j", 0.2006, 0.1621, 0.2035]]}}, "notes_on_the_results": {"notes": ["Through its 8 O, Ca shares corners with 8 S. Through its 4 O, each Au shares corners with 4 S. Through its 4 O, S shares corners with 2 Ca and 2 Au.", "The relaxed crystal is itself among the listed phases, one built by analogy with a form of BaAu₂S₄O₁₆.", "No moments survive from a start with parallel spins.", "The band gap is indirect, from Γ to a point near k = (0.03, 0.34, 0.48). The least direct gap lies at the zone-boundary point k = (0, 0, 0.5). Here k is in the reciprocal axes of the conventional cell."]}, "run_times": {"relaxation_and_ground_state": ["The learned potential PET-MAD, first guess at the structure, which DFT may not use (23 atoms): 17 s on 4 vCPUs (AMD EPYC).", "r²SCAN single point, 2 runs (23 atoms): 12 s (18 k-points) and 24 s (32 k-points, spin-polarised) on 4 vCPUs (AMD EPYC).", "r²SCAN single point (23 atoms, 147 k-points): 12 s on 16 vCPUs (AMD EPYC).", "r²SCAN relaxation (23 atoms, 32 k-points, 6 steps): 11 s on 16 vCPUs (AMD EPYC).", "r²SCAN single point with band energies, 2 runs (23 atoms, 32 k-points): 15 s (bands at 52 k-points) and 16 s (bands at 89 k-points) on 16 vCPUs (AMD EPYC).", "r²SCAN+SOC single point with band energies (23 atoms, 18 k-points, bands at 12 k-points): 17 s on 16 vCPUs (AMD EPYC).", "Together these used 22 vCPU-minutes."]}}